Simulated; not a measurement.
{"formula": "K2SrCu(NO2)6", "space_group": "Fmmm", "property": "band gap", "method": {"name": "HSE06, without phonons or spin–orbit coupling", "program": "dft", "known_error": "In our tests on nine magnetic oxides of copper, HSE06's gap was always wider than the measured one, by 1.4 eV on average."}, "notes": ["Whether the gap is direct is judged in the zone of the magnetic cell, which is twice as large as the crystal's primitive cell and folds its bands.", "Excitations within a partly filled d shell can absorb light far below this gap.", "The remaining notes are on the crystal's structure and ground state.", "r²SCAN can choose the wrong magnetic order, or give one to a crystal that really has none."], "values": {"band_gap_eV": 2.84, "gap_type": "indirect, but nearly direct", "least_direct_gap_eV": 2.86, "sizes_of_the_largest_moments_within_atomic_spheres_μB": {"Cu": 0.67}}, "structure": {"cell": {"a": 10.367, "b": 10.401, "c": 10.905}, "sites": [["K", "8f", 0.25, 0.25, 0.25], ["Sr", "4a", 0, 0, 0], ["Cu", "4b", 0, 0, 0.5], ["N", "8g", 0.3042, 0, 0], ["N", "8h", 0, 0.3044, 0], ["N", "8i", 0, 0, 0.2876], ["O", "16m", 0, 0.1022, 0.2268], ["O", "16n", 0.2424, 0, 0.0977], ["O", "16o", 0.1028, 0.2428, 0]], "relaxed_in": "r²SCAN", "starting_structure": "a measured one from the Crystallography Open Database"}, "ground_state": {"method": "r²SCAN", "program": "dft", "energy_above_hull_meV_per_atom": 141, "band_gap_eV": 0.8, "magnetic_order": "antiferromagnetic"}, "notes_on_the_results": {"notes": ["The remaining notes are on the crystal's structure and ground state.", "The spins lie 7.3 Å or more apart and hardly couple, so they would be paramagnetic at all but the lowest temperatures."]}, "run_times": {"this_property": ["HSE06 single point with band energies (44 atoms, 16 k-points, bands at 5 k-points, spin-polarised): 70 s on 32 vCPUs (AMD EPYC)."]}}